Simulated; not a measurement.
{"formula": "GdNi2O4", "space_group": "Fd-3m", "property": "phonon-limited electrical resistivity", "method": {"name": "An attempt at harmonic phonons and their coupling to each spin's electrons by linear response in PBEsol, without spin–orbit coupling", "program": "dft", "known_error": "It leaves out magnons and disorder of the spins, and in our tests it gave 0.24 to 0.79 times the measured resistivities of seven magnets that are ordered at 300 K, and Fe's current a polarisation of 21%, against 77% measured in a film (arXiv:2412.20531), but no crystal in those tests has f electrons among its bands."}, "notes": ["It's in PBEsol since we don't run r²SCAN's linear response on magnets.", "The remaining notes are on the crystal's structure and ground state.", "Without a U, r²SCAN can turn an insulating oxide or halide with moments into a metal.", "r²SCAN can give a metal moments that are too large, or that the real one lacks, and can choose the wrong order."], "values": {"resistivity_300K_microohm_cm": null}, "structure": {"origin_choice": 2, "cell": {"a": 8.68}, "sites": [["Gd", "8a", 0.125, 0.125, 0.125], ["Ni", "16d", 0.5, 0.5, 0.5], ["O", "32e", 0.2681, 0.2681, 0.2681]], "relaxed_in": "r²SCAN", "starting_structure": "a calculated one from the Open Quantum Materials Database"}, "ground_state": {"method": "r²SCAN", "program": "dft", "energy_above_hull_meV_per_atom": 197, "magnetic_order": "ferromagnetic"}, "notes_on_the_results": {"notes": ["No value is given. In PBEsol it has an imaginary harmonic phonon, of 9.7i meV at Γ. In this magnetic order the crystal may distort, or be held by its atoms' own motion, or the functional may be wrong. Over the three modes of that frequency, O has 100% of the atoms' mean square displacement. Of the mean square motion between O and its nearest neighbours (Gd and Ni), 29% is along the bonds and the rest across them. The run stops at the first phonon past about 2.5i meV, so any that it hadn't reached may be more strongly imaginary. For the linear response, the crystal was first relaxed again in PBEsol, where its volume is 2.2% smaller. The moments within its atoms' spheres are within 1% of the ground state's, and its net moment is 10.00 μB per formula unit, against the ground state's 10.00. PBEsol treats the f electrons of Gd as ordinary band electrons, which is wrong where they are nearly localised.", "The remaining notes are on the crystal's structure and ground state.", "Another structure of this formula, one built by analogy with a form of GdPd₂O₄, in space group I4_1/a, lies 174 meV per atom below the crystal."]}, "run_times": {"this_property": ["PBEsol single point, 2 runs (14 atoms, spin-polarised): 4 s (4×4×4 k-mesh) and 8 s (8×8×8 k-mesh) on 4 vCPUs.", "PBEsol relaxation (14 atoms, 6×6×6 k-mesh, spin-polarised, 5 steps): 17 s on 4 vCPUs (AMD EPYC).", "PBEsol DFPT electron–phonon coupling with its ground state and Boltzmann resistivity, stopped early after an imaginary phonon (14 atoms, 6×6×6 k-mesh, 2×2×2 q-mesh, spin-polarised): 98 s on 60 vCPUs (Intel Xeon).", "Together these used 1.7 vCPU-hours."]}}